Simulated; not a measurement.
{"conductor": "TiSi2 (C54)", "space_group": "Fddd (70)", "shape": "a free-standing (010) film with both faces ending in Si that, as cut, lies 0.72 Å above the next layer, of Ti", "atoms_in_the_bare_cut's_repeat": "Ti3Si6", "cover_on_the_upper_face": "O", "nominal_thickness_nm_at_r²SCAN's_lattice": 0.62, "series": ["The (010) films of TiSi2 (C54) with both faces ending in Si that, as cut, lies 0.72 Å above the next layer, of Ti, with O on the upper face", "Covers on the 0.62 nm (010) film of TiSi2 (C54) with both faces ending in Si that, as cut, lies 0.72 Å above the next layer, of Ti"], "about": "The ballistic conductance counts the channels that are open along the current, with the atoms at rest. It's the most that this perfect periodic structure could pass, with ideal contacts, and isn't a resistivity: a real line conducts far less once it's longer than a mean free path, and roughness can scatter its surface's states most.", "method": "Plane-wave PAW DFT in VASP, in r²SCAN, PBEsol and RPBE, at 450 eV, with the datasets O, Si and Ti_pv, about 13 Å of vacuum and no dipole correction. The structure is r²SCAN's, and in PBEsol and RPBE it's scaled evenly to that method's own bulk volume, without being relaxed again. The self-consistent run, which gives the work function, has a Gaussian smearing of 0.06 eV, and k-points that span 60 Å or more. In its fixed potential we took the bands and their slopes at 2895 k-points in r²SCAN, on a mesh that is 4 times as fine near the Fermi level. Our own script then continued each level linearly across its cell of that mesh, found the chemical potential at 300 K, and averaged the number of open channels over the electrons' energies. The bulk's values are calculated likewise, along the same direction. The nominal thickness is that of a layer that holds the conductor's atoms at the bulk's mean volume for an atom. The adsorption energy is over the bare film and half of a molecule of O2, at 0 K and with no zero-point energy, so a negative one binds. 1 fΩ m² is 10⁻¹⁵ Ω m², and one quantum is 77.5 µS.", "structure_found_by": "It's a flat cut through the crystal. It keeps r²SCAN's bulk lattice along its plane, in the shortest repeat. PBEsol relaxed all its atoms, both as cut and from a shaken start with no symmetry. The shaken one ended 0.072 eV lower, and r²SCAN then relaxed that. Longer repeats and other packings weren't searched, so it needn't be the lowest form, and a real film might reconstruct or break up. One O atom in each repeat was then set on the upper face at 6 places in turn, and the whole film was shaken and relaxed in PBEsol. Those ended up to 0.54 eV apart, and r²SCAN relaxed the lowest, in any symmetry that it nearly had and that cost it no energy. It did the same for the next that was over 0.02 eV higher, and this is the lower of the two. Other coverages, other orders and starts beneath the face weren't tried. The cover has one atom in each repeat of the bare film, or 4.9 per nm². It's perfectly ordered, so it changes the bands but scatters nothing. Its atoms lie 4.8 Å apart, in rows that are 4.3 Å apart and run at 0° to [100] and 61° to [10-1]. r²SCAN's relaxation has 0.1 eV of smearing, and k-points that span 40 Å or more. With those it also tried a start with parallel moments and one with mixed signs. No moment of 0.1 μB stayed that lowers the cell by 3 meV, so the final runs start with no spin.", "tests": "Our sums gave free electrons' exact conductance within 1% in one, two and three dimensions, but they can miscount at a node or a small gap, usually upwards, unless the mesh there is very fine. Several metals' bulk conductances are within about 1% of those that a second code, our DFT code, gave by another method, and CoSi's and CuAl2's within 3%. A finer mesh moved most tested bulks' by at most about 1%. In seven films, of Cu, Ru, Mo, NiAl, MoP, CoSi and NbAs, a cutoff of 600 eV, 5 Å more vacuum, denser k-points or a finer mesh for the bands moved r²SCAN's conductance by at most 1.1%, its excess energy by 0.4% and its work function by 0.03 eV (0.7%). ", "lab_check": "The conductance hasn't been checked against measurements. The work functions missed our check, on 24 clean faces of ten elements, in films of 1.5 nm or more, against Derry, Kern and Worth's recommended values (as arXiv:1902.07811 quotes them). On average r²SCAN's were 0.28 eV (5.9%) off, PBEsol's 0.20 eV (4.2%) and RPBE's 0.41 eV (8.7%), mostly too low, where our mark was 5%. Their changes between faces were 38 to 43% off, against a mark of 35%, though about 89% had the right sign.", "doubts": ["Some of these results are doubtful; see the notes after them."], "results": {"r²SCAN": {"ballistic_conductance_along": {"[100]": {"in_quanta_of_2e2_over_h_per_nm_of_width": 1.51, "per_area_of_the_cross_section_per_fOhm_m2": 0.189, "the_bulk's_per_fOhm_m2": 0.669, "over_the_bulk's": 0.283, "over_the_bare_film's": 0.369, "quanta_with_the_chemical_potential_shifted_by_eV": {"-0.2": 2.32, "-0.1": 1.5, "+0.1": 2.73, "+0.2": 3.11}, "conductivity_over_the_bulk's_if_all_states_had_one_lifetime": 0.11}, "[10-1]": {"in_quanta_of_2e2_over_h_per_nm_of_width": 1.63, "per_area_of_the_cross_section_per_fOhm_m2": 0.205, "the_bulk's_per_fOhm_m2": 0.583, "over_the_bulk's": 0.351, "over_the_bare_film's": 0.429, "quanta_with_the_chemical_potential_shifted_by_eV": {"-0.2": 1.44, "-0.1": 0.999, "+0.1": 2.29, "+0.2": 2.82}, "conductivity_over_the_bulk's_if_all_states_had_one_lifetime": 0.105}}, "density_of_states_at_the_chemical_potential_per_eV_and_atom_of_the_conductor": 0.348, "the_bulk's_density_of_states": 0.356, "mean_of_the_two_faces'_work_functions_eV": 4.87, "adsorption_energy_eV_per_atom": -4.08}, "PBEsol": {"lengths_scaled_by": 0.9958, "ballistic_conductance_along": {"[100]": {"in_quanta_of_2e2_over_h_per_nm_of_width": 1.59, "per_area_of_the_cross_section_per_fOhm_m2": 0.201, "the_bulk's_per_fOhm_m2": 0.672, "over_the_bulk's": 0.298, "over_the_bare_film's": 0.393, "quanta_with_the_chemical_potential_shifted_by_eV": {"-0.2": 2.5, "-0.1": 1.71, "+0.1": 3.04, "+0.2": 3.22}, "conductivity_over_the_bulk's_if_all_states_had_one_lifetime": 0.114}, "[10-1]": {"in_quanta_of_2e2_over_h_per_nm_of_width": 1.71, "per_area_of_the_cross_section_per_fOhm_m2": 0.216, "the_bulk's_per_fOhm_m2": 0.586, "over_the_bulk's": 0.369, "over_the_bare_film's": 0.462, "quanta_with_the_chemical_potential_shifted_by_eV": {"-0.2": 1.58, "-0.1": 1.18, "+0.1": 2.66, "+0.2": 2.97}, "conductivity_over_the_bulk's_if_all_states_had_one_lifetime": 0.111}}, "density_of_states_at_the_chemical_potential_per_eV_and_atom_of_the_conductor": 0.386, "the_bulk's_density_of_states": 0.38, "mean_of_the_two_faces'_work_functions_eV": 4.84, "adsorption_energy_eV_per_atom": -3.96}, "RPBE": {"lengths_scaled_by": 1.0101, "ballistic_conductance_along": {"[100]": {"in_quanta_of_2e2_over_h_per_nm_of_width": 1.59, "per_area_of_the_cross_section_per_fOhm_m2": 0.198, "the_bulk's_per_fOhm_m2": 0.661, "over_the_bulk's": 0.299, "over_the_bare_film's": 0.395, "quanta_with_the_chemical_potential_shifted_by_eV": {"-0.2": 2.47, "-0.1": 1.71, "+0.1": 2.96, "+0.2": 2.99}, "conductivity_over_the_bulk's_if_all_states_had_one_lifetime": 0.115}, "[10-1]": {"in_quanta_of_2e2_over_h_per_nm_of_width": 1.67, "per_area_of_the_cross_section_per_fOhm_m2": 0.208, "the_bulk's_per_fOhm_m2": 0.576, "over_the_bulk's": 0.361, "over_the_bare_film's": 0.449, "quanta_with_the_chemical_potential_shifted_by_eV": {"-0.2": 1.62, "-0.1": 1.18, "+0.1": 2.46, "+0.2": 2.77}, "conductivity_over_the_bulk's_if_all_states_had_one_lifetime": 0.109}}, "density_of_states_at_the_chemical_potential_per_eV_and_atom_of_the_conductor": 0.403, "the_bulk's_density_of_states": 0.397, "mean_of_the_two_faces'_work_functions_eV": 4.7, "adsorption_energy_eV_per_atom": -3.62}}, "agreement_on_the_conductance_per_area": {"[100]": {"range_across_methods_as_percent_of_their_mean": 6, "it_is": "below the bulk's in every method"}, "[10-1]": {"range_across_methods_as_percent_of_their_mean": 5, "it_is": "below the bulk's in every method"}}, "inside_the_film": {"about": "In r²SCAN. The shares of the conductance along [100] weigh each state by its projections on the atoms' spheres, which favour d orbitals.", "layers": 9, "spacings_of_the_top_layers_in_the_bulk_and_here_A": [[0.72, 0.568], [0.72, 0.712], [0.618, 0.604]], "the_cover": {"atoms_per_nm2": 4.9, "height_over_the_conductor's_highest_atom_A": 0.85, "bonds_within_1.25_times_its_shortest_A": {"Si": [1.66], "Ti": [1.87]}, "percent_of_the_conductance": 1.6}, "percent_of_the_conductance_by_layer_from_the_top": [["Si", 1.0], ["Ti", 16.8], ["Si", 1.7], ["Si", 2.9], ["Ti", 17.9], ["Si", 3.2], ["Si", 4.3], ["Ti", 45.0], ["Si", 5.6]]}, "structure_in_r²SCAN": {"repeat_A": [[4.7813, 0.0, 0.0], [2.3906, 4.2622, 0.0]], "currents'_directions": {"[100]": [1.0, 0.0, 0.0], "[10-1]": [0.489, 0.872, 0.0]}, "atoms_A": [["Si", -0.543, 2.713, 7.538], ["Ti", 2.22, 4.272, 8.24], ["Si", 1.09, 2.092, 9.118], ["Si", -0.173, 4.283, 9.366], ["Ti", -1.355, 2.155, 10.159], ["Si", 2.24, 4.28, 11.015], ["Si", 1.144, 2.103, 11.618], ["Ti", -0.224, 4.166, 12.33], ["Si", -1.059, 1.765, 12.899], ["O", 3.857, 3.179, 13.75]]}, "notes_on_the_results": {"doubts": ["In r²SCAN, PBEsol and RPBE the conductance changes by over half within 0.1 eV of the chemical potential, so a small error in the levels would move it much."]}, "run_times": ["r²SCAN relaxation of a bulk crystal, in VASP, 2 runs (6 atoms): 101 to 345 s each on 16 vCPUs (AMD EPYC).", "r²SCAN bands of a bulk crystal, in VASP (6 atoms): 865 s on 32 vCPUs (AMD EPYC).", "PBEsol relaxation of a bulk crystal, in VASP, 2 runs (6 atoms): 52 to 232 s each on 16 vCPUs (AMD EPYC).", "PBEsol bands of a bulk crystal, in VASP (6 atoms): 338 s on 32 vCPUs (Intel Xeon).", "RPBE relaxation of a bulk crystal, in VASP, 2 runs (6 atoms): 48 to 154 s each on 16 vCPUs (AMD EPYC).", "RPBE bands of a bulk crystal, in VASP (6 atoms): 447 s on 32 vCPUs (AMD EPYC).", "PBEsol relaxation of a film, in VASP, 10 runs (9 to 10 atoms): 123 to 1,393 s each on 16 vCPUs (AMD EPYC, Intel Xeon).", "r²SCAN relaxation of a film, in VASP, 3 runs (9 to 10 atoms): 1,141 to 2,215 s each on 16 vCPUs (AMD EPYC, Intel Xeon).", "r²SCAN single point of a film, in VASP, 7 runs (9 to 10 atoms): 353 to 1,724 s each on 16 vCPUs (AMD EPYC, Intel Xeon).", "r²SCAN bands of a film, in VASP, 2 runs (9 to 10 atoms): 11,974 to 15,555 s each on 16 vCPUs (Intel Xeon).", "r²SCAN single point of a bulk crystal, in VASP (6 atoms): 340 s on 16 vCPUs (Intel Xeon).", "PBEsol bands of a film, in VASP, 2 runs (9 to 10 atoms): 3,743 to 4,095 s each on 16 vCPUs (AMD EPYC, Intel Xeon).", "PBEsol single point of a bulk crystal, in VASP (6 atoms): 124 s on 16 vCPUs (AMD EPYC).", "RPBE bands of a film, in VASP, 2 runs (9 to 10 atoms): 2,916 to 4,172 s each on 16 vCPUs (AMD EPYC, Intel Xeon).", "RPBE single point of a bulk crystal, in VASP (6 atoms): 113 s on 16 vCPUs (AMD EPYC).", "PBEsol relaxation of a film, in VASP, which ended unfinished, 4 runs (10 atoms): 1,510 to 1,978 s each on 16 vCPUs (AMD EPYC).", "r²SCAN relaxation of a molecule, in VASP, 2 runs (2 atoms): 24 to 63 s each on 16 vCPUs (AMD EPYC).", "r²SCAN single point of a molecule, in VASP (2 atoms): 34 s on 16 vCPUs (AMD EPYC).", "PBEsol single point of a film, in VASP (9 atoms): 241 s on 16 vCPUs (Intel Xeon).", "PBEsol relaxation of a molecule, in VASP, 2 runs (2 atoms): 14 to 30 s each on 16 vCPUs (AMD EPYC).", "PBEsol single point of a molecule, in VASP (2 atoms): 14 s on 16 vCPUs (AMD EPYC).", "RPBE single point of a film, in VASP (9 atoms): 279 s on 16 vCPUs (AMD EPYC).", "RPBE relaxation of a molecule, in VASP, 2 runs (2 atoms): 17 to 28 s each on 16 vCPUs (AMD EPYC).", "RPBE single point of a molecule, in VASP (2 atoms): 13 s on 16 vCPUs (AMD EPYC)."]}